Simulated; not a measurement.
{"formula": "CaAg2SiTe4", "space_group": "I222", "property": "plasma frequency and Fermi velocity", "method": {"name": "r²SCAN+rVV10", "program": "The DFT code and BoltzTraP2 26.3.1", "known_error": "In our tests on 28 metals, its plasma frequencies missed the measured ones by 13% in the median and were mostly too high, most of all in the magnets Fe and FeSn, at 1.7 and 2.6 times the measured."}, "notes": ["BoltzTraP2 interpolated the bands from 15663 irreducible k-points. The sums over the Fermi surface are at 300 K, without spin–orbit coupling. The plasma frequency is Drude's, unscreened. All electrons are taken to have one mean free path λ, which isn't calculated. Correlations that make electrons heavier are left out.", "The remaining notes are on the crystal's structure and ground state.", "r²SCAN+rVV10 puts Cu's and Ag's filled d levels too high, so such a compound's gap is typically 0.6 to 1.1 eV too narrow, and can close."], "caution": "Some of these results are doubtful; see the notes after them.", "structure": {"cell": {"a": 7.522, "b": 7.887, "c": 7.908}, "sites": [["Ag", "4g", 0, 0.3125, 0], ["Ca", "2b", 0.5, 0, 0], ["Si", "2c", 0, 0, 0.5], ["Te", "8k", 0.1938, 0.1814, 0.3131]], "relaxed_in": "r²SCAN+rVV10", "starting_structure": "a calculated one from the Alexandria database"}, "values": {"plasma_frequency_eV": 0.53, "rms_fermi_velocity_1e5_m_per_s": 3.35, "resistivity_times_mean_free_path_1e-16_ohm_m2": 625, "lowest_plasma_frequency_eV": 0.39, "highest_plasma_frequency_eV": 0.6, "resistivity_times_mean_free_path_along_best_axis_1e-16_ohm_m2": 522, "resistivity_times_mean_free_path_along_worst_axis_1e-16_ohm_m2": 916}, "ground_state": {"method": "r²SCAN+rVV10", "program": "dft", "energy_above_hull_meV_per_atom": 70, "magnetic_order": "none"}, "notes_on_the_results": {"notes": ["The plasma frequency is 0.60 eV along c, 0.59 along a and 0.39 along b, with a root mean square of 0.53. On their own k-mesh, these sums have 0.029 states per eV and atom at the Fermi level.", "The resistivity times λ is 522 × 10⁻¹⁶ Ω m² along c, 558 along a and 916 along b, with a harmonic mean of 625.", "These figures aren't quite converged: between the two densest k-meshes that were used, the lowest, the middle and the highest plasma frequency differ by 0.00, 0.03 and 0.02 eV, and their root mean square by 4%.", "In this method it has few carriers, whose number rests on a slight overlap of the bands, so these figures are only rough."]}, "run_times": {"this_property": ["r²SCAN+rVV10 single point with band energies (8 atoms, 108 k-points, bands at 58 k-points): 25 s on 4 vCPUs (AMD EPYC).", "r²SCAN+rVV10 single point with band energies, 24 runs (8 atoms, 108 k-points): from 12 s (bands at 320 k-points) to 84 s (bands at 1,741 k-points) on 16 vCPUs, summing to 21 min.", "BoltzTraP2, band interpolation and Boltzmann transport, 5 runs (8 atoms, 2 bands): from 3 s (58 irreducible k-points) to 63 s (2,744 irreducible k-points) on 4 vCPUs (AMD EPYC), summing to 79 s.", "BoltzTraP2, band interpolation and Boltzmann transport, 2 runs (8 atoms, 2 bands): 2.7 min (7,381 irreducible k-points) and 13 min (15,663 irreducible k-points) on 32 vCPUs.", "Together these used 14 vCPU-hours."]}}